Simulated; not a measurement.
{"formula": "Ti6GeSi2", "space_group": "P-62m", "property": "plasma frequency and Fermi velocity", "method": {"name": "r²SCAN", "program": "The DFT code and BoltzTraP2 26.3.1", "known_error": "In our tests on 28 metals, its plasma frequencies missed the measured ones by 13% in the median and were mostly too high, most of all in the magnets Fe and FeSn, at 1.7 and 2.6 times the measured."}, "notes": ["BoltzTraP2 interpolated the bands from 336 irreducible k-points. The sums over the Fermi surface are at 300 K, without spin–orbit coupling. The plasma frequency is Drude's, unscreened. All electrons are taken to have one mean free path λ, which isn't calculated. Correlations that make electrons heavier are left out."], "structure": {"cell": {"a": 6.899, "c": 3.462}, "sites": [["Ti", "3f", 0.406, 0, 0], ["Ti", "3g", 0.7363, 0, 0.5], ["Ge", "1a", 0, 0, 0], ["Si", "2d", "1/3", "2/3", 0.5]], "relaxed_in": "r²SCAN", "starting_structure": "a calculated one from the Open Quantum Materials Database"}, "values": {"plasma_frequency_eV": 2.69, "rms_fermi_velocity_1e5_m_per_s": 2.75, "resistivity_times_mean_free_path_1e-16_ohm_m2": 19.9, "lowest_plasma_frequency_eV": 1.64, "highest_plasma_frequency_eV": 4.04, "resistivity_times_mean_free_path_along_best_axis_1e-16_ohm_m2": 8.96, "resistivity_times_mean_free_path_along_worst_axis_1e-16_ohm_m2": 50.9}, "ground_state": {"method": "r²SCAN", "program": "dft", "energy_above_hull_meV_per_atom": 25, "magnetic_order": "none"}, "notes_on_the_results": {"notes": ["The plasma frequency is 1.64 eV in the ab plane and 4.04 along c, with a root mean square of 2.69. On their own k-mesh, these sums have 0.58 states per eV and atom at the Fermi level.", "The resistivity times λ is 50.9 × 10⁻¹⁶ Ω m² in the ab plane and 8.96 along c, with a harmonic mean of 19.9."]}, "run_times": {"this_property": ["r²SCAN single point with band energies, 2 runs (9 atoms, 396 k-points): 16 s (bands at 56 k-points) and 25 s (bands at 140 k-points) on 4 vCPUs (AMD EPYC).", "r²SCAN single point with band energies, 3 runs (9 atoms, 396 k-points): from 14 s to 16 s (both of those: bands at 320 k-points) on 16 vCPUs (AMD EPYC), summing to 45 s.", "BoltzTraP2, band interpolation and Boltzmann transport, 3 runs (9 atoms, 7 bands): from 3 s (56 irreducible k-points) to 3 s (336 irreducible k-points) on 4 vCPUs (AMD EPYC), summing to 9 s.", "Together these used 15 vCPU-minutes."]}}